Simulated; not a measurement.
{"series": "C on Si in Si₃Ge", "what_changes": "the dopant's concentration, and with it the shape of its ordered array", "about": "These values are gathered from the members' own records, and the series may have further members that aren't given here. A pair of members is compared in the methods that have both. The methods disagree on it if two put it in opposite orders, each by more than any stated margin, and it's otherwise too close to tell if one is within that margin. Signs are counted likewise. A percentage is null where the mean size is within the margin. Agreement between methods doesn't show that they're right.", "quantities": [{"quantity": "free electrons for each dopant, with holes negative", "methods_and_checks": ["Plane-wave PAW calculations in VASP 6.6.1 (our patched build) of ordered supercells with the undoped lattice, on r²SCAN's structures (with rVV10 in a layered host), with no spin–orbit coupling. Our own script unfolds their bands onto the host's."], "members": [{"member": "0.521% of the Si sites (1.9×10²⁰ cm⁻³)", "note": "It takes the site Si 1c, beside 4 Si. Another site or form lies close, and the other methods might prefer it.", "r²SCAN": 0.0, "TASK": 0.0, "LAK": 0.0}, {"member": "0.694% of the Si sites (2.5×10²⁰ cm⁻³)", "note": "It takes the site Si 1c, beside 4 Si. Another site or form lies close, and the other methods might prefer it.", "r²SCAN": 0.0, "TASK": 0.0, "LAK": 0.0}, {"member": "1.04% of the Si sites (3.8×10²⁰ cm⁻³)", "note": "It takes the site Si 1c, beside 4 Si. Another site or form lies close, and the other methods might prefer it.", "r²SCAN": 0.0, "TASK": 0.0, "LAK": 0.0}, {"member": "2.08% of the Si sites (7.5×10²⁰ cm⁻³)", "note": "It takes the site Si 1c, beside 4 Si. Another site or form lies close, and the other methods might prefer it.", "HSE06": 0.0, "r²SCAN": 0.0, "TASK": 0.0, "LAK": 0.0}, {"member": "4.17% of the Si sites (1.5×10²¹ cm⁻³)", "note": "It takes the site Si 1c, beside 4 Si. Another site or form lies close, and the other methods might prefer it.", "HSE06": 0.0, "r²SCAN": 0.0, "TASK": 0.0, "LAK": 0.0}], "agreement": {"margin": 0.15, "all methods": {"on_each_member's_sign": {"agree": 0, "disagree": 0, "too_close_to_tell": 5}, "on_each_pair's_order": {"agree": 0, "disagree": 0, "too_close_to_tell": 10}}, "TASK against r²SCAN": {"on_each_member's_sign": {"agree": 0, "disagree": 0, "too_close_to_tell": 5}, "on_each_pair's_order": {"agree": 0, "disagree": 0, "too_close_to_tell": 10}, "mean_difference": 0.0, "mean_absolute_difference_as_percent_of_the_mean_size": null, "mean_absolute_difference_in_changes_between_members_as_percent_of_their_mean_size": null}, "LAK against r²SCAN": {"on_each_member's_sign": {"agree": 0, "disagree": 0, "too_close_to_tell": 5}, "on_each_pair's_order": {"agree": 0, "disagree": 0, "too_close_to_tell": 10}, "mean_difference": 0.0, "mean_absolute_difference_as_percent_of_the_mean_size": null, "mean_absolute_difference_in_changes_between_members_as_percent_of_their_mean_size": null}, "HSE06 against r²SCAN": {"on_each_member's_sign": {"agree": 0, "disagree": 0, "too_close_to_tell": 2}, "on_each_pair's_order": {"agree": 0, "disagree": 0, "too_close_to_tell": 1}, "mean_difference": 0.0, "mean_absolute_difference_as_percent_of_the_mean_size": null, "mean_absolute_difference_in_changes_between_members_as_percent_of_their_mean_size": null}}}, {"quantity": "the gap between the cell's own filled and empty bands, at the undoped lattice, in eV", "methods_and_checks": ["Plane-wave PAW calculations in VASP 6.6.1 (our patched build) of ordered supercells with the undoped lattice, on r²SCAN's structures (with rVV10 in a layered host), with no spin–orbit coupling. Our own script unfolds their bands onto the host's. It's over the k-points that were run, and counts the dopant's own bands. It's negative where they overlap, and isn't given where the carriers are clearly free or a band is partly filled."], "members": [{"member": "0.521% of the Si sites (1.9×10²⁰ cm⁻³)", "note": "It takes the site Si 1c, beside 4 Si. Another site or form lies close, and the other methods might prefer it.", "r²SCAN": 0.546, "TASK": 0.749, "LAK": 0.922}, {"member": "0.694% of the Si sites (2.5×10²⁰ cm⁻³)", "note": "It takes the site Si 1c, beside 4 Si. Another site or form lies close, and the other methods might prefer it.", "r²SCAN": 0.544, "TASK": 0.746, "LAK": 0.92}, {"member": "1.04% of the Si sites (3.8×10²⁰ cm⁻³)", "note": "It takes the site Si 1c, beside 4 Si. Another site or form lies close, and the other methods might prefer it.", "r²SCAN": 0.534, "TASK": 0.736, "LAK": 0.909}, {"member": "2.08% of the Si sites (7.5×10²⁰ cm⁻³)", "note": "It takes the site Si 1c, beside 4 Si. Another site or form lies close, and the other methods might prefer it.", "HSE06": 0.891, "r²SCAN": 0.541, "TASK": 0.743, "LAK": 0.914}, {"member": "4.17% of the Si sites (1.5×10²¹ cm⁻³)", "note": "It takes the site Si 1c, beside 4 Si. Another site or form lies close, and the other methods might prefer it.", "HSE06": 0.854, "r²SCAN": 0.51, "TASK": 0.712, "LAK": 0.885}], "agreement": {"margin": 0.01, "all methods": {"on_each_member's_sign": {"agree": 5, "disagree": 0}, "on_each_pair's_order": {"agree": 5, "disagree": 0, "too_close_to_tell": 5}}, "TASK against r²SCAN": {"on_each_member's_sign": {"agree": 5, "disagree": 0}, "on_each_pair's_order": {"agree": 5, "disagree": 0, "too_close_to_tell": 5}, "mean_difference": 0.202, "mean_absolute_difference_as_percent_of_the_mean_size": 37.8, "mean_absolute_difference_in_changes_between_members_as_percent_of_their_mean_size": 2.4}, "LAK against r²SCAN": {"on_each_member's_sign": {"agree": 5, "disagree": 0}, "on_each_pair's_order": {"agree": 5, "disagree": 0, "too_close_to_tell": 5}, "mean_difference": 0.375, "mean_absolute_difference_as_percent_of_the_mean_size": 70.1, "mean_absolute_difference_in_changes_between_members_as_percent_of_their_mean_size": 8.5}, "HSE06 against r²SCAN": {"on_each_member's_sign": {"agree": 2, "disagree": 0}, "on_each_pair's_order": {"agree": 1, "disagree": 0}, "mean_difference": 0.347, "mean_absolute_difference_as_percent_of_the_mean_size": 66.0, "mean_absolute_difference_in_changes_between_members_as_percent_of_their_mean_size": 19.4}}}, {"quantity": "the change in the gap between the host's band edges, at the undoped lattice, in eV", "methods_and_checks": ["Plane-wave PAW calculations in VASP 6.6.1 (our patched build) of ordered supercells with the undoped lattice, on r²SCAN's structures (with rVV10 in a layered host), with no spin–orbit coupling. Our own script unfolds their bands onto the host's. None of these functionals has the carriers' dynamical screening, which narrows a real doped crystal's gap, and only the hybrid has part of their exchange. The gap's narrowing by carriers missed our check: for Si in β-Ga₂O₃ and Zn in GaAs, HSE06 gave only about 12% of that inferred from measurements, and the meta-GGAs about 5%. For 11 isovalent dopants in tetrahedral hosts and In₂O₃, HSE06's change of gap, with the lattice free, always had the measured sign, and a median error of 0.02 eV, or 18% (15 to 34% in the meta-GGAs). It missed our check on the differences between one host's dopants. The array's shape matters. For 147 dopants in two shapes of cell, scaled to one concentration, r²SCAN's change of gap differed by a median of 0.012 eV (28% of it), and for one in ten by over 0.04 eV, or more than its own size. The edges are the host's own, at Γ and at M, and each is the mean of any states that the dopant splits, at one k-point of the cell. Its own states, a split-off one or another valley may lie further into the gap."], "members": [{"member": "0.521% of the Si sites (1.9×10²⁰ cm⁻³)", "note": "It takes the site Si 1c, beside 4 Si. Another site or form lies close, and the other methods might prefer it.", "r²SCAN": -0.006, "TASK": -0.007, "LAK": -0.007}, {"member": "0.694% of the Si sites (2.5×10²⁰ cm⁻³)", "note": "It takes the site Si 1c, beside 4 Si. Another site or form lies close, and the other methods might prefer it.", "r²SCAN": -0.009, "TASK": -0.01, "LAK": -0.009}, {"member": "1.04% of the Si sites (3.8×10²⁰ cm⁻³)", "note": "It takes the site Si 1c, beside 4 Si. Another site or form lies close, and the other methods might prefer it.", "r²SCAN": -0.019, "TASK": -0.021, "LAK": -0.02}, {"member": "2.08% of the Si sites (7.5×10²⁰ cm⁻³)", "note": "It takes the site Si 1c, beside 4 Si. Another site or form lies close, and the other methods might prefer it.", "HSE06": -0.016, "r²SCAN": -0.011, "TASK": -0.014, "LAK": -0.014}, {"member": "4.17% of the Si sites (1.5×10²¹ cm⁻³)", "note": "It takes the site Si 1c, beside 4 Si. Another site or form lies close, and the other methods might prefer it.", "HSE06": -0.051, "r²SCAN": -0.043, "TASK": -0.044, "LAK": -0.044}], "agreement": {"margin": 0.01, "all methods": {"on_each_member's_sign": {"agree": 3, "disagree": 0, "too_close_to_tell": 2}, "on_each_pair's_order": {"agree": 5, "disagree": 0, "too_close_to_tell": 5}}, "TASK against r²SCAN": {"on_each_member's_sign": {"agree": 3, "disagree": 0, "too_close_to_tell": 2}, "on_each_pair's_order": {"agree": 5, "disagree": 0, "too_close_to_tell": 5}, "mean_difference": -0.0016, "mean_absolute_difference_as_percent_of_the_mean_size": 9.1, "mean_absolute_difference_in_changes_between_members_as_percent_of_their_mean_size": 6.0}, "LAK against r²SCAN": {"on_each_member's_sign": {"agree": 3, "disagree": 0, "too_close_to_tell": 2}, "on_each_pair's_order": {"agree": 5, "disagree": 0, "too_close_to_tell": 5}, "mean_difference": -0.0012, "mean_absolute_difference_as_percent_of_the_mean_size": 6.8, "mean_absolute_difference_in_changes_between_members_as_percent_of_their_mean_size": 7.1}, "HSE06 against r²SCAN": {"on_each_member's_sign": {"agree": 2, "disagree": 0}, "on_each_pair's_order": {"agree": 1, "disagree": 0}, "mean_difference": -0.0065, "mean_absolute_difference_as_percent_of_the_mean_size": 24.1, "mean_absolute_difference_in_changes_between_members_as_percent_of_their_mean_size": 9.4}}}, {"quantity": "the change in the gap once the lattice is free, in eV", "methods_and_checks": ["Plane-wave PAW calculations in VASP 6.6.1 (our patched build) of ordered supercells with the undoped lattice, on r²SCAN's structures (with rVV10 in a layered host), with no spin–orbit coupling. Our own script unfolds their bands onto the host's. None of these functionals has the carriers' dynamical screening, which narrows a real doped crystal's gap, and only the hybrid has part of their exchange. The gap's narrowing by carriers missed our check: for Si in β-Ga₂O₃ and Zn in GaAs, HSE06 gave only about 12% of that inferred from measurements, and the meta-GGAs about 5%. For 11 isovalent dopants in tetrahedral hosts and In₂O₃, HSE06's change of gap, with the lattice free, always had the measured sign, and a median error of 0.02 eV, or 18% (15 to 34% in the meta-GGAs). It missed our check on the differences between one host's dopants. The array's shape matters. For 147 dopants in two shapes of cell, scaled to one concentration, r²SCAN's change of gap differed by a median of 0.012 eV (28% of it), and for one in ten by over 0.04 eV, or more than its own size. The edges are the host's own, at Γ and at M, and each is the mean of any states that the dopant splits, at one k-point of the cell. Its own states, a split-off one or another valley may lie further into the gap. To that is added the undoped host's change of gap, in r²SCAN, under the strain that would free the doped cell."], "members": [{"member": "0.521% of the Si sites (1.9×10²⁰ cm⁻³)", "note": "It takes the site Si 1c, beside 4 Si. Another site or form lies close, and the other methods might prefer it.", "r²SCAN": -0.016, "TASK": -0.017, "LAK": -0.017}, {"member": "0.694% of the Si sites (2.5×10²⁰ cm⁻³)", "note": "It takes the site Si 1c, beside 4 Si. Another site or form lies close, and the other methods might prefer it.", "r²SCAN": -0.021, "TASK": -0.022, "LAK": -0.022}, {"member": "1.04% of the Si sites (3.8×10²⁰ cm⁻³)", "note": "It takes the site Si 1c, beside 4 Si. Another site or form lies close, and the other methods might prefer it.", "r²SCAN": -0.039, "TASK": -0.04, "LAK": -0.039}, {"member": "2.08% of the Si sites (7.5×10²⁰ cm⁻³)", "note": "It takes the site Si 1c, beside 4 Si. Another site or form lies close, and the other methods might prefer it.", "HSE06": -0.055, "r²SCAN": -0.05, "TASK": -0.053, "LAK": -0.053}, {"member": "4.17% of the Si sites (1.5×10²¹ cm⁻³)", "note": "It takes the site Si 1c, beside 4 Si. Another site or form lies close, and the other methods might prefer it.", "HSE06": -0.129, "r²SCAN": -0.121, "TASK": -0.122, "LAK": -0.122}], "agreement": {"margin": 0.01, "all methods": {"on_each_member's_sign": {"agree": 5, "disagree": 0}, "on_each_pair's_order": {"agree": 9, "disagree": 0, "too_close_to_tell": 1}}, "TASK against r²SCAN": {"on_each_member's_sign": {"agree": 5, "disagree": 0}, "on_each_pair's_order": {"agree": 9, "disagree": 0, "too_close_to_tell": 1}, "mean_difference": -0.0014, "mean_absolute_difference_as_percent_of_the_mean_size": 2.8, "mean_absolute_difference_in_changes_between_members_as_percent_of_their_mean_size": 1.7}, "LAK against r²SCAN": {"on_each_member's_sign": {"agree": 5, "disagree": 0}, "on_each_pair's_order": {"agree": 9, "disagree": 0, "too_close_to_tell": 1}, "mean_difference": -0.0012, "mean_absolute_difference_as_percent_of_the_mean_size": 2.4, "mean_absolute_difference_in_changes_between_members_as_percent_of_their_mean_size": 2.5}, "HSE06 against r²SCAN": {"on_each_member's_sign": {"agree": 2, "disagree": 0}, "on_each_pair's_order": {"agree": 1, "disagree": 0}, "mean_difference": -0.0065, "mean_absolute_difference_as_percent_of_the_mean_size": 7.6, "mean_absolute_difference_in_changes_between_members_as_percent_of_their_mean_size": 4.2}}}, {"quantity": "the lattice's mean linear strain over the dopants' density, in Å³", "methods_and_checks": ["r²SCAN in VASP 6.6.1 (our patched build): the stress of an ordered supercell, relaxed at the undoped lattice, over the host's stiffness. Against measured lattices, for 17 dopants in Si, Ge, diamond, GaAs, GaSb and two oxides, the median error in the strain over the dopants' density was 0.25 Å³, or 9%, with every sign right, which passed our check. In those oxides, Nb's in SrTiO₃ was 1% too large, and Sn's in In₂O₃ 37% too small. It has no layered host."], "members": [{"member": "0.521% of the Si sites (1.9×10²⁰ cm⁻³)", "note": "It takes the site Si 1c, beside 4 Si. Another site or form lies close, and the other methods might prefer it.", "r²SCAN": -8.46}, {"member": "0.694% of the Si sites (2.5×10²⁰ cm⁻³)", "note": "It takes the site Si 1c, beside 4 Si. Another site or form lies close, and the other methods might prefer it.", "r²SCAN": -8.39}, {"member": "1.04% of the Si sites (3.8×10²⁰ cm⁻³)", "note": "It takes the site Si 1c, beside 4 Si. Another site or form lies close, and the other methods might prefer it.", "r²SCAN": -8.16}, {"member": "2.08% of the Si sites (7.5×10²⁰ cm⁻³)", "note": "It takes the site Si 1c, beside 4 Si. Another site or form lies close, and the other methods might prefer it.", "r²SCAN": -8.35}, {"member": "4.17% of the Si sites (1.5×10²¹ cm⁻³)", "note": "It takes the site Si 1c, beside 4 Si. Another site or form lies close, and the other methods might prefer it.", "r²SCAN": -8.14}]}]}